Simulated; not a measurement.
{"formula": "HgCdSe2", "space_group": "P-4m2", "property": "piezoelectric response", "method": {"name": "r²SCAN+rVV10, from the Berry phases and stresses of strained cells, the Born charges and the vibrations at Γ, at 0 K, with the response to a field in r²SCAN", "program": "dft", "known_error": "In our tests of r²SCAN on three crystals like wurtzite, d₃₃ was 2 to 20% from the measured one, and a soft crystal's coefficients, or those whose electrons' and atoms' parts largely cancel, can be much further off."}, "notes": ["The coefficients are the independent ones of one domain, in Voigt's notation, with x along a and y in the plane of a and b. e is for a held strain, and d for a free crystal. Both change sign in the inverted crystal.", "The values leave out spin–orbit coupling.", "The remaining notes are on the crystal's structure and ground state.", "With spin–orbit coupling a gap in r²SCAN+rVV10 is usually too narrow, so it needn't be nearer the real one than the gap without."], "caution": "Some of these results are doubtful; see the notes after them.", "structure": {"cell": {"a": 4.336, "c": 6.105}, "sites": [["Hg", "1a", 0, 0, 0], ["Cd", "1c", 0.5, 0.5, 0.5], ["Se", "2g", 0, 0.5, 0.2529]], "relaxed_in": "r²SCAN+rVV10", "starting_structure": "a calculated one from the Materials Project"}, "values": {"largest_longitudinal_e_C_per_m2": null, "largest_longitudinal_d_pC_per_N": null, "largest_shear_d_pC_per_N": null, "size_of_hydrostatic_d_pC_per_N": null, "largest_longitudinal_g_mV_m_per_N": null, "largest_thickness_coupling_k2_percent": null, "largest_shear_thickness_coupling_k2_percent": null, "largest_clamped_film_e31f_C_per_m2": null, "largest_harvesting_figure_GPa": null, "e_C_per_m2": null, "d_pC_per_N": null}, "ground_state": {"method": "r²SCAN+rVV10", "program": "dft", "energy_above_hull_meV_per_atom": 17, "magnetic_order": "none"}, "notes_on_the_results": {"notes": ["Those differ slightly, which adds to the error of any difference between the runs, and can by itself fail a check.", "The numbers that follow are only as calculated, and are too unsure to count as results. In r²SCAN+rVV10 the least direct gap is only 0.14 eV, under our limit of 0.3 eV, below which the response to a field may not be converged.", "Piezoelectric stress coefficients, with x along a and y in the plane of a and b: e₁₅ = −0.33 and e₃₁ = −0.24 C/m². Strain coefficients, for a free crystal, as calculated but too unsure to count: d₁₅ = −16.6 and d₃₁ = −5.7 pC/N.", "Elastic constants, with the atoms free and no field: C₁₁ = 77.1, C₁₂ = 35.9, C₁₃ = 49.0, C₃₃ = 62.7, C₄₄ = 20.1 and C₆₆ = 7.2 GPa.", "The longitudinal e is largest in size along (x, y, z) = (0.82, 0.00, 0.58), at −0.35 C/m². Of that, +0.99 comes from the electrons with the atoms held, and −1.34 from the atoms' shifts, to which the vibration at 142 cm⁻¹ (72% Se, 16% Hg and 11% Cd, by kinetic energy) gives −0.71.", "A plate's most nearly longitudinal thickness vibration has a coupling k² of up to 0.9%, with the plate's normal along (x, y, z) = (0.80, 0.00, 0.59). Along it, the static permittivity with the cell held is 18.5, and the stiffness against stretching is 81 GPa. A shear thickness vibration's k² is up to 3.0%, with the normal along a. Its motion is along (x, y, z) = (0.00, 0.00, 1.00), with an e of 0.33 C/m² in size and a stiffness at zero field of 20.1 GPa. The static permittivity along that normal is 20.0.", "In a film that its substrate holds in the plane, the transverse coefficient e₃₁,f, which is the charge on its faces for a stretch in the plane, is up to 0.37 C/m² in size, with the film's normal along (x, y, z) = (0.80, 0.00, 0.60). With that normal, e₃₁,f is +0.37 C/m² for a stretch along (x, y, z) = (−0.60, 0.00, 0.80), against +0.32 for one across that. Of the +0.37, −0.99 comes from the electrons with the atoms held, and +1.36 from the atoms' shifts, to which the vibration at 142 cm⁻¹ (72% Se, 16% Hg and 11% Cd, by kinetic energy) gives +0.96. The harvesting figure e₃₁,f²/ε is up to 0.84 GPa, with the normal along (x, y, z) = (0.79, 0.00, 0.61), where the film's relative permittivity is 18.6.", "In size, the largest longitudinal d is 8.6 pC/N, along (x, y, z) = (0.82, 0.00, 0.58). The largest voltage coefficient g of a plate with electrodes on its faces, which is d over the free crystal's permittivity, both along its normal, is 51.0 mV m/N, along (x, y, z) = (0.79, 0.00, 0.61). The largest shear coefficient of any cut is 16.6 pC/N in size, with the field along a, and the shear in a plane that contains the field. The crystal isn't polar, so an equal pressure on all sides gives no polarisation.", "The electrons' and the atoms' parts largely cancel, so e and the figures that follow from it are rough.", "A run warned that its k-mesh is coarse for the Berry phase, since the states at two neighbouring points overlap by only 0.76. So e and the figures that follow from it may be off, by an amount that we haven't tested.", "The remaining notes are on the crystal's structure and ground state.", "In r²SCAN+rVV10, a gap as narrow as this crystal's is often half the real one, or less."]}, "run_times": {"this_property": ["r²SCAN+rVV10 finite-difference Γ-point phonons with their ground state, 2 runs (4 atoms): 52 s (360 k-points) and 1.9 min (1,280 k-points) on 16 vCPUs (Intel Xeon).", "r²SCAN DFPT permittivity and Born charges with their ground state (4 atoms, 360 k-points, 4,212-point k-mesh for the density and further k-points of its own for the field's response): 43 s on 4 vCPUs (AMD EPYC 9R45).", "r²SCAN+rVV10 single point with Berry-phase polarisation, 2 runs (4 atoms, 968 k-points): 26 to 40 s each on 4 vCPUs (Intel Xeon).", "r²SCAN+rVV10 single point with Berry-phase polarisation, 2 runs (4 atoms, 968 k-points): 21 to 28 s each on 16 vCPUs (Intel Xeon).", "r²SCAN+rVV10 single point with Berry-phase polarisation (4 atoms, 968 k-points): 1.9 min on 4 vCPUs (Intel Xeon).", "Together these used 73 vCPU-minutes."]}}